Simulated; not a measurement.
{"formula": "ScAuGe", "space_group": "F-43m", "property": "electronic permittivity and Born charges", "method": {"name": "HSE06 perturbation theory, with the ions held, on the structure from r²SCAN", "program": "dft", "known_error": "In our tests of HSE06 on 19 crystals without moments, the electronic permittivity was typically 2% from the measured one, and at worst 35% too low."}, "notes": ["The indices and the reflectance, at normal incidence, hold well below the gap and above the vibrations, and the polarisability is by Clausius and Mossotti's relation.", "The structure's stability wasn't tested in HSE06.", "The values leave out spin–orbit coupling.", "The remaining notes are on the crystal's structure and ground state.", "In an intermetallic compound, boride, carbide or silicide of a transition metal, the gap in r²SCAN can be too wide as well as too narrow.", "With spin–orbit coupling a gap in r²SCAN is usually too narrow, so it needn't be nearer the real one than the gap without."], "caution": "Some of these results are doubtful; see the notes after them.", "values": {"electronic_permittivity": 18.1, "refractive_index": 4.25, "principal_refractive_indices": [4.249, 4.249, 4.249], "birefringence": 0.0, "reflectance_below_the_gap": 0.383, "electronic_polarisability_Å3_per_formula_unit": 12.3, "electronic_permittivity_tensor": [[18.1, 0, 0], [0, 18.1, 0], [0, 0, 18.1]], "born_charges_e": [{"site": "Sc", "mean": 1.69}, {"site": "Au", "mean": -1.79}, {"site": "Ge", "mean": 0.1}]}, "structure": {"cell": {"a": 6.234}, "sites": [["Sc", "4a", 0, 0, 0], ["Au", "4c", 0.25, 0.25, 0.25], ["Ge", "4b", 0.5, 0.5, 0.5]], "relaxed_in": "r²SCAN", "starting_structure": "a calculated one from the Materials Project"}, "ground_state": {"method": "r²SCAN", "program": "dft", "energy_above_hull_meV_per_atom": 11, "magnetic_order": "none"}, "notes_on_the_results": {"notes": ["Where the gap without exact exchange is narrow or closed, as it is here, HSE06's electronic permittivity can be far off.", "The remaining notes are on the crystal's structure and ground state.", "The crystal lies 11 meV per atom above another structure of this formula, a measured one (COD 1510169) in space group P6_3mc."]}, "run_times": {"this_property": ["HSE06 single point (3 atoms, 5×5×5 k-mesh): 6 s on 16 vCPUs (Intel Xeon).", "HSE06 DFPT permittivity and Born charges with their ground state (3 atoms, 5×5×5 k-mesh, 6×6×6 k-mesh for the field's response in a reduced basis, 10×10×10 k-mesh for the sum of the electric susceptibility, 3×3×3 k-mesh for the exact exchange in that response): 63 s on 16 vCPUs (Intel Xeon).", "Together these used 18 vCPU-minutes."]}}